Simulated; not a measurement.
{"fragment": "cyclo[CH2CH2CH2CHCH2CH2CHCH]", "formula": "C8H13", "face": "θ-CuAl₂(001)", "about": "Part of a network of reactions for the thermal atomic layer deposition of CuAl2 on itself. The slab was cut from the crystal at rev-vdW-DF2's lattice (a = 6.044, c = 4.870 Å), and is 7.1 Å thick, with its lowest 55% of atoms held and Al outermost. In rev-vdW-DF2 it had the lowest surface energy of 29 endings of 9 low-index faces that aren't polar, each in its smallest cell, at chemical potentials midway between those of the film's equilibria with its two neighbouring solids. In rev-vdW-DF2's tests of this slab with Cl, CO and an adatom, a finer k-mesh than the energies' moved an energy of adsorption by up to 0.07 eV (5.8%), a wider cell (where the site was the same) by 0.02 eV (1.8%), and more held layers by 0.10 eV (8.0%), where the percentages are of those energies' mean size. The film is taken to be this form of the crystal, though it may grow in another, or be amorphous.", "method": "Plane-wave PAW DFT. rev-vdW-DF2 made the structures and vibrations, from starts that learned potentials proposed, and r²SCAN+rVV10, optB88-vdW and RPBE are single points on those structures. optB88-vdW is close kin to rev-vdW-DF2, so their agreement shows little, and RPBE has no dispersion, so it binds large fragments too weakly. A star marks what is adsorbed. Each fragment is alone in its cell on a clean face, where a film that grows is crowded and rough. Energies are electronic, with no zero-point energy unless they say so. The slab is Al64Cu24, with its lowest 48 atoms held, in a cell of 1.46 nm² by 25 Å, with a dipole correction. Its k-mesh is 3×3 for structures and 3×3 for energies, which are extrapolated from a Gaussian smearing of 0.2 eV. Each energy had a search for lower electronic states. rev-vdW-DF2's also tested for a magnet, and the other methods have spin only where it found one. Free molecules and solids were relaxed in rev-vdW-DF2 too, in cells and meshes of their own, and each method has one cutoff for them and the slab. Atoms count as bonded within 1.22 times the sum of their covalent radii plus 0.1 Å, and hollows of different stacking aren't told apart. Wavenumbers are with the slab held still, so by the reduced mass the stretch of a bond to one of its atoms is too low, by up to about half where that atom is much the lighter.", "search": "The learned potential PET-MAD relaxed 112 starts, which were made by docking it at random sites. It then tried 96 changes to the lowest. Another learned potential relaxed 144 more starts. DFT relaxed 4 of the proposed structures.", "known_errors": ["Against 9 binding energies of H, O and small molecules on Ru, Rh and Ir, derived from measurements, the mean absolute error was 0.33 eV (29% of the mean size) in rev-vdW-DF2, 0.49 (43%) in r²SCAN+rVV10, 0.33 (29%) in optB88-vdW and 0.29 (25%) in RPBE. In rev-vdW-DF2, all of them were too strong. RPBE's error is mostly that of NH₃ and two alkanes, which it binds too weakly or not at all. In rev-vdW-DF2, 7 differences between them of over 0.2 eV (0.61 on average) were 25% off, and 100% had the right sign. So rev-vdW-DF2 missed our pass mark (0.2 eV and 25%, with differences under 50% off and 85% right in sign). Trends between faces are barely tested. No measured case had a halogen, a precursor or a large ligand, or was on Mo or a compound.", "A random 75 early fragments were searched again, about three times as hard and from another seed. In rev-vdW-DF2 that found a state over 0.1 eV lower (3% of a mean formation energy) in 6 of them, by at most 0.8 eV. The larger ones among them had had about 50 to 65 starts on PET-MAD, where later ones have 112."], "first_starts_that_became_something_else_on_PET-MAD": {"[CH]1[CH2][CH2][CH]2[CH2][CH2][CH2][CH]12*": 10, "[CH]1[CH2][CH2][CH2][CH]2[CH2][CH2][CH]12*": 2, "cyclo[CCH2CH2CH2CH2CH2CH2CH]*": 2}, "formation_energy_eV": {"reaction": "8 CH4(g) → cyclo[CH2CH2CH2CHCH2CH2CHCH]* + 9.5 H2(g)", "rev-vdW-DF2": 6.27, "r²SCAN+rVV10": 7.15, "optB88-vdW": 6.13, "RPBE": 8.75, "range": "2.62 eV, 37% of their mean size (1.02 eV without RPBE)", "signs": "agree"}, "in_rev-vdW-DF2": {"bonded": "C to 1 Al (×3)", "bonds_to_the_slab_Å": {"C1–Al(s)": [2.06], "C3–Al(s)": [2.04], "C14–Al(s)": [2.04]}, "own_bonds_Å": {"C1–C3": 1.55, "C3–C5": 1.54, "C5–C8": 1.53, "C8–C11": 1.53, "C11–C14": 1.54, "C14–C16": 1.53, "C1–C19": 1.53, "C16–C19": 1.53}, "bader_charge_e": -1.94, "bader_charges_e": {"C1": -0.59, "C3": -0.58, "C5": 0.05, "C8": 0.04, "C11": 0.05, "C14": -0.59, "C16": 0.05, "C19": 0.05}, "work_function_eV": {"clean": 4.06, "with_it": 3.98}, "largest_move_of_a_slab_atom_Å": 0.63, "poses_and_their_eV_above_it_on_the_structures_mesh": [["C to 1 Al (×3)", 0.0], ["C to 1 Al (×3)", 0.07], ["C to 1 Al (×3)", 0.08]], "structure_Å": "C1 0.00 0.00 2.07; H2 0.71 -0.85 2.18; C3 -1.42 -0.61 2.19; H4 -1.27 -1.70 2.31; C5 -2.33 -0.19 3.35; H6 -3.06 -1.01 3.47; H7 -1.77 -0.17 4.31; C8 -3.15 1.10 3.23; H9 -3.95 1.07 3.99; H10 -3.67 1.10 2.25; C11 -2.42 2.44 3.40; H12 -1.99 2.48 4.42; H13 -3.20 3.22 3.37; C14 -1.33 2.82 2.38; H15 -1.35 3.93 2.29; C16 0.09 2.50 2.83; H17 0.33 3.09 3.73; H18 0.81 2.88 2.06; C19 0.43 1.04 3.11; H20 1.53 0.97 3.23; H21 0.01 0.76 4.09; Al(s) 0.55 0.26 0.10; Al(s) -2.36 -0.74 0.38; Al(s) -1.68 2.47 0.40"}, "run_times": ["a search for a fragment's poses with the learned potential PET-MAD (109 atoms): 598 s on 16 vCPUs (AMD EPYC).", "relaxations with a learned potential, and not DFT (109 atoms): 24 s on one shared H100.", "rev-vdW-DF2 relaxation of a slab, 5 runs (88 to 109 atoms): 45 to 518 s each on 16 vCPUs (AMD EPYC, Intel Xeon).", "rev-vdW-DF2 single point on a slab, with a search for lower electronic states, 3 runs (88 to 109 atoms): 29 to 690 s each on 16 vCPUs (AMD EPYC, Intel Xeon).", "r²SCAN+rVV10 single point on a slab, with a search for lower electronic states, 2 runs (88 to 109 atoms): 112 to 231 s each on 16 vCPUs (AMD EPYC, Intel Xeon).", "optB88-vdW single point on a slab, with a search for lower electronic states, 2 runs (88 to 109 atoms): 32 to 56 s each on 16 vCPUs (AMD EPYC).", "RPBE single point on a slab, with a search for lower electronic states, 2 runs (88 to 109 atoms): 34 to 239 s each on 16 vCPUs (AMD EPYC, Intel Xeon).", "rev-vdW-DF2 force constants of an adsorbate by finite differences in the DFT code, 4 runs (109 atoms): 628 to 2,661 s each on 16 vCPUs (AMD EPYC, Intel Xeon)."]}